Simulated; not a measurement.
{"fragment": "Ru(CO)", "formula": "RuCO", "face": "CsCl-type RuSi(110)", "about": "Part of a network of reactions for the thermal atomic layer deposition of RuSi on itself. The slab was cut from the crystal at rev-vdW-DF2's lattice (a = 2.931 Å), and is 6.3 Å thick, with its lowest 50% of atoms held and Ru and Si outermost. In rev-vdW-DF2 it had the lowest surface energy of 8 endings of 5 low-index faces that aren't polar, each in its smallest cell, at chemical potentials midway between those of the film's equilibria with its two neighbouring solids. In rev-vdW-DF2's tests of this slab with Cl, CO and an adatom, a finer k-mesh than the energies' moved an energy of adsorption by up to 0.03 eV (1.5%), a wider cell (where the site was the same) by 0.02 eV (1.1%), and more held layers by 0.04 eV (2.2%), where the percentages are of those energies' mean size. The film is taken to be this form of the crystal, though it may grow in another, or be amorphous.", "method": "Plane-wave PAW DFT. rev-vdW-DF2 made the structures and vibrations, from starts that learned potentials proposed, and r²SCAN+rVV10, optB88-vdW and RPBE are single points on those structures. optB88-vdW is close kin to rev-vdW-DF2, so their agreement shows little, and RPBE has no dispersion, so it binds large fragments too weakly. A star marks what is adsorbed. Each fragment is alone in its cell on a clean face, where a film that grows is crowded and rough. Energies are electronic, with no zero-point energy unless they say so. The slab is Ru32Si32, with its lowest 32 atoms held, in a cell of 0.97 nm² by 22.5 Å, with a dipole correction. Its k-mesh is 2×2 shifted for structures and 3×3 for energies, which are extrapolated from a Gaussian smearing of 0.2 eV. Each energy had a search for lower electronic states. rev-vdW-DF2's also tested for a magnet, and the other methods have spin only where it found one. Free molecules and solids were relaxed in rev-vdW-DF2 too, in cells and meshes of their own, and each method has one cutoff for them and the slab. Atoms count as bonded within 1.22 times the sum of their covalent radii plus 0.1 Å, and hollows of different stacking aren't told apart. Wavenumbers are with the slab held still, so by the reduced mass the stretch of a bond to one of its atoms is too low, by up to about half where that atom is much the lighter.", "search": "The learned potential PET-MAD relaxed 112 starts, which were made by docking it at random sites. It then tried 64 changes to the lowest. Another learned potential relaxed 144 more starts. DFT relaxed 3 of the proposed structures.", "known_errors": ["Against 9 binding energies of H, O and small molecules on Ru, Rh and Ir, derived from measurements, the mean absolute error was 0.33 eV (29% of the mean size) in rev-vdW-DF2, 0.49 (43%) in r²SCAN+rVV10, 0.33 (29%) in optB88-vdW and 0.29 (25%) in RPBE. In rev-vdW-DF2, all of them were too strong. RPBE's error is mostly that of NH₃ and two alkanes, which it binds too weakly or not at all. In rev-vdW-DF2, 7 differences between them of over 0.2 eV (0.61 on average) were 25% off, and 100% had the right sign. So rev-vdW-DF2 missed our pass mark (0.2 eV and 25%, with differences under 50% off and 85% right in sign). Trends between faces are barely tested. No measured case had a halogen, a precursor or a large ligand, or was on Mo or a compound.", "In all 26 whole reactions that were checked against tabulated enthalpies (of metal halides, carbonyls and RuO₄), all four methods put the way from the gaseous precursor to the film too far uphill, by a mean 1.6 to 1.9 eV a molecule (47% to 57% of the mean size). Their spread doesn't show this error, and how it's shared among the steps is unknown.", "A random 75 early fragments were searched again, about three times as hard and from another seed. In rev-vdW-DF2 that found a state over 0.1 eV lower (3% of a mean formation energy) in 6 of them, by at most 0.8 eV. The larger ones among them had had about 50 to 65 starts on PET-MAD, where later ones have 112."], "formation_energy_eV": {"reaction": "Ru(solid) + CH4(g) + H2O(g) → Ru(CO)* + 3 H2(g)", "rev-vdW-DF2": 2.59, "r²SCAN+rVV10": 2.72, "optB88-vdW": 2.42, "RPBE": 2.67, "range": "0.30 eV, 12% of their mean size (0.30 eV without RPBE)", "signs": "agree"}, "in_rev-vdW-DF2": {"bonded": "Ru to 2 Ru and 2 Si", "bonds_to_the_slab_Å": {"Ru1–Si(s)": [2.29, 2.29], "Ru1–Ru(s)": [2.76, 2.83]}, "own_bonds_Å": {"Ru1–C2": 1.88, "C2–O3": 1.16}, "bader_charge_e": -0.66, "bader_charges_e": {"Ru1": -0.37, "C2": 0.82, "O3": -1.12}, "work_function_eV": {"clean": 5.14, "with_it": 5.28}, "d_band_centre_of_the_bonded_atoms_when_clean_eV": -1.33, "largest_move_of_a_slab_atom_Å": 0.16, "wavenumbers_cm-1": "39 63 106 157 180 388 400 474 1921", "poses_and_their_eV_above_it_on_the_structures_mesh": [["Ru to 2 Ru and 2 Si", 0.0], ["Ru to 2 Ru and 2 Si; C to 1 Ru", 0.05]], "structure_Å": "Ru1 0.00 0.00 1.64; C2 -1.27 0.89 2.70; O3 -2.05 1.45 3.36; Si(s) 0.98 1.29 0.03; Si(s) -0.89 -1.36 0.03; Ru(s) 1.79 -1.27 -0.14; Ru(s) -1.72 1.22 -0.13"}, "run_times": ["a search for a fragment's poses with the learned potential PET-MAD (67 atoms): 320 s on 16 vCPUs (AMD EPYC).", "relaxations with a learned potential, and not DFT (67 atoms): 21 s on one shared H100.", "rev-vdW-DF2 relaxation of a slab, 4 runs (64 to 67 atoms): 22 to 189 s each on 16 vCPUs (AMD EPYC).", "rev-vdW-DF2 single point on a slab, with a search for lower electronic states, 4 runs (64 to 67 atoms): 13 to 232 s each on 16 vCPUs (AMD EPYC).", "r²SCAN+rVV10 single point on a slab, with a search for lower electronic states, 2 runs (64 to 67 atoms): 57 to 110 s each on 16 vCPUs (AMD EPYC).", "optB88-vdW single point on a slab, with a search for lower electronic states, 2 runs (64 to 67 atoms): 25 to 40 s each on 16 vCPUs (AMD EPYC).", "RPBE single point on a slab, with a search for lower electronic states, 2 runs (64 to 67 atoms): 15 to 27 s each on 16 vCPUs (AMD EPYC).", "rev-vdW-DF2 force constants of an adsorbate by finite differences in the DFT code (67 atoms): 229 s on 16 vCPUs (AMD EPYC)."]}